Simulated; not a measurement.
{"series": "Exchange of hydroxide, oxide or water for C₂H₅NO₂, to give Te(VI) with n × glycinate, at a net charge of −1", "what_changes": "the number of ligands, n", "about": "These values are gathered from the members' own records, and the series may have further members that aren't given here. A pair of members is compared in the methods that have both. The methods disagree on it if two put it in opposite orders, each by more than any stated margin, and it's otherwise too close to tell if one is within that margin. Signs are counted likewise. A percentage is null where the mean size is within the margin. Agreement between methods doesn't show that they're right.", "quantities": [{"quantity": "log₁₀ K of exchange, with 12 outer waters", "methods_and_checks": ["Single points in def2-TZVPD and SMD water, with any CCSD(T) in a local approximation (DLPNO) and near its basis limit, on B3LYP-D4's structures and vibrations of the lowest forms that a learned potential proposed, at 25 °C. Any CCSD(T) has ωB97M-V's outer waters. All methods share their arrangements, which scatter by about 6 kJ/mol a solute, so small differences between members may be chance. We found too few measured constants of this sort to check it. As a rough guide, this is the check of our binding constants. Against 553 binding constants that were measured, or follow from measured constants, ωB97M-V's values with 12 outer waters were 2.5 powers of ten off on average (50% of their mean size), with a mean error of +1.8."], "members": [{"member": "n = 1", "note": "[TeO(OH)₅]⁻ + C₂H₅NO₂ ⇌ [TeO(C₂H₄NO₂)(OH)₄]⁻ + H₂O.", "ωB97M-V": -5.8, "PBE0-D3(BJ)": -4.8, "r²SCAN-D4": -6.4, "CCSD(T)": -5.3}, {"member": "n = 2", "note": "[TeO(C₂H₄NO₂)(OH)₄]⁻ + C₂H₅NO₂ ⇌ [TeO₂(C₂H₄NO₂)₂(OH)]⁻ + 2 H₂O.", "ωB97M-V": -7.2, "PBE0-D3(BJ)": -5.4, "r²SCAN-D4": -5.9, "CCSD(T)": -5.9}], "agreement": {"margin": 0.5, "all methods": {"on_each_member's_sign": {"agree": 2, "disagree": 0}, "on_each_pair's_order": {"agree": 0, "disagree": 0, "too_close_to_tell": 1}}, "PBE0-D3(BJ) against ωB97M-V": {"on_each_member's_sign": {"agree": 2, "disagree": 0}, "on_each_pair's_order": {"agree": 1, "disagree": 0}, "mean_difference": 1.4, "mean_absolute_difference_as_percent_of_the_mean_size": 21.5, "mean_absolute_difference_in_changes_between_members_as_percent_of_their_mean_size": 57.1}, "r²SCAN-D4 against ωB97M-V": {"on_each_member's_sign": {"agree": 2, "disagree": 0}, "on_each_pair's_order": {"agree": 0, "disagree": 0, "too_close_to_tell": 1}, "mean_difference": 0.35, "mean_absolute_difference_as_percent_of_the_mean_size": 14.6, "mean_absolute_difference_in_changes_between_members_as_percent_of_their_mean_size": 135.7}, "CCSD(T) against ωB97M-V": {"on_each_member's_sign": {"agree": 2, "disagree": 0}, "on_each_pair's_order": {"agree": 1, "disagree": 0}, "mean_difference": 0.9, "mean_absolute_difference_as_percent_of_the_mean_size": 13.8, "mean_absolute_difference_in_changes_between_members_as_percent_of_their_mean_size": 57.1}}}, {"quantity": "log₁₀ K of exchange, with no outer waters", "methods_and_checks": ["Single points in def2-TZVPD and SMD water, with any CCSD(T) in a local approximation (DLPNO) and near its basis limit, on B3LYP-D4's structures and vibrations of the lowest forms that a learned potential proposed, at 25 °C. Each species' form was chosen by ωB97M-V, allowing for outer waters, and so needn't be its lowest without them, or in another method. We found too few measured constants of this sort to check it. As a rough guide, this is the check of our binding constants. Against 553 binding constants that were measured, or follow from measured constants, ωB97M-V's values with no outer waters were 9.3 powers of ten off on average (185% of their mean size), with a mean error of +9.3."], "members": [{"member": "n = 1", "note": "[TeO(OH)₅]⁻ + C₂H₅NO₂ ⇌ [TeO(C₂H₄NO₂)(OH)₄]⁻ + H₂O.", "ωB97M-V": -3.2, "PBE0-D3(BJ)": -2.2, "r²SCAN-D4": -2.7, "LC-ωPBE-D3(BJ)": -3.0, "CCSD(T)": -2.6}, {"member": "n = 2", "note": "[TeO(C₂H₄NO₂)(OH)₄]⁻ + C₂H₅NO₂ ⇌ [TeO₂(C₂H₄NO₂)₂(OH)]⁻ + 2 H₂O.", "ωB97M-V": -7.0, "PBE0-D3(BJ)": -5.9, "r²SCAN-D4": -6.8, "LC-ωPBE-D3(BJ)": -7.1, "CCSD(T)": -5.6}], "agreement": {"margin": 0.5, "all methods": {"on_each_member's_sign": {"agree": 2, "disagree": 0}, "on_each_pair's_order": {"agree": 1, "disagree": 0}}, "PBE0-D3(BJ) against ωB97M-V": {"on_each_member's_sign": {"agree": 2, "disagree": 0}, "on_each_pair's_order": {"agree": 1, "disagree": 0}, "mean_difference": 1.05, "mean_absolute_difference_as_percent_of_the_mean_size": 20.6, "mean_absolute_difference_in_changes_between_members_as_percent_of_their_mean_size": 2.6}, "r²SCAN-D4 against ωB97M-V": {"on_each_member's_sign": {"agree": 2, "disagree": 0}, "on_each_pair's_order": {"agree": 1, "disagree": 0}, "mean_difference": 0.35, "mean_absolute_difference_as_percent_of_the_mean_size": 6.9, "mean_absolute_difference_in_changes_between_members_as_percent_of_their_mean_size": 7.9}, "LC-ωPBE-D3(BJ) against ωB97M-V": {"on_each_member's_sign": {"agree": 2, "disagree": 0}, "on_each_pair's_order": {"agree": 1, "disagree": 0}, "mean_difference": 0.05, "mean_absolute_difference_as_percent_of_the_mean_size": 2.9, "mean_absolute_difference_in_changes_between_members_as_percent_of_their_mean_size": 7.9}, "CCSD(T) against ωB97M-V": {"on_each_member's_sign": {"agree": 2, "disagree": 0}, "on_each_pair's_order": {"agree": 1, "disagree": 0}, "mean_difference": 1.0, "mean_absolute_difference_as_percent_of_the_mean_size": 19.6, "mean_absolute_difference_in_changes_between_members_as_percent_of_their_mean_size": 21.1}}}, {"quantity": "the product's shortest bond from the centre to that ligand, in Å", "methods_and_checks": ["B3LYP-D4 in C-PCM water, with no outer waters. Each species' form was chosen by ωB97M-V, allowing for outer waters, and so needn't be its lowest without them, or in another method."], "members": [{"member": "n = 1", "note": "In [TeO(C₂H₄NO₂)(OH)₄]⁻.", "B3LYP-D4": 2.269}, {"member": "n = 2", "note": "In [TeO₂(C₂H₄NO₂)₂(OH)]⁻.", "B3LYP-D4": 2.148}]}]}